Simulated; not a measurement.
{"formula": "V5Ga4", "space_group": "I4/mmm", "property": "orbital make-up of the electronic states", "method": {"name": "r²SCAN, with Löwdin's projections of the states", "program": "our DFT code", "known_error": "In our tests on 61 crystals, our DFT code and VASP agreed within 0.05 eV on a centre and 1 point on a share nine times in ten, but another choice of orbitals often changes a share by 10 to 60% of itself, and typically moves a centre by 0.1 eV, or by 0.3 for an early metal's d and 0.7 for a metal's p."}, "notes": ["Our DFT code projects the states on free atoms' orbitals, made orthogonal by Löwdin's method, and our own script averages over energy, so counts and shares are approximate.", "A shell's centre is the mean energy of the middle 80% of its filled states, over all its element's atoms, and its marks are the means around their 10% and 90% points. Its count includes its share of the bonds, so a formally empty shell has one too.", "Energies are from the Fermi level, and states are counted down to −17 eV. A shell may have gaps between its marks, so its centre is a mean and needn't be a level. Weight in a distant band can pull a mark far out, and the centre too.", "Densities of states are of both spins, and are converged to about 5%, except beside narrow peaks and in dips. Those at the Fermi level are averaged over about 0.1 eV, so beside a steep edge they take in its tail.", "The rest of the states lies in shells that aren't named, such as most elements' outer s, or in no orbital, as between the atoms. Most metals' empty p shells aren't projected on, so their neighbours' counts and shares take in part of that weight.", "The remaining notes are on the crystal's structure and ground state.", "r²SCAN can give a metal moments that are too large, or that the real one lacks, and can choose the wrong order."], "caution": "The crystal's structure or ground state is in some doubt; see the notes after the results.", "structure": {"cell": {"a": 8.786, "c": 3.285}, "sites": [["V", "2a", 0, 0, 0], ["V", "8i", 0.3328, 0, 0], ["Ga", "8h", 0.3318, 0.3318, 0]], "relaxed_in": "r²SCAN", "starting_structure": "a calculated one from the Alexandria database"}, "values": {"filled_shells": {"V 3d": {"electrons_per_atom": 4.0, "centre_eV": -1.61, "lower_mark_eV": -3.8, "upper_mark_eV": -0.5}, "Ga 4s": {"electrons_per_atom": 1.1, "centre_eV": -7.13, "lower_mark_eV": -10.2, "upper_mark_eV": -2.7}, "Ga 4p": {"electrons_per_atom": 2.4, "centre_eV": -3.78, "lower_mark_eV": -8.2, "upper_mark_eV": -1.1}}, "states_at_the_fermi_level_per_eV_per_atom": 0.3, "mean_states_per_eV_per_atom_in_ranges_from_the_fermi_level": {"−1.5 to 0 eV": 0.87, "−0.3 to 0 eV": 0.34, "0 to 0.3 eV": 0.45, "0 to 1.5 eV": 0.84}, "shares_at_the_fermi_level_percent": {"V 3d": 88, "Ga 4p": 8, "Ga 4s": 1, "the rest": 3}, "states_at_the_fermi_level_per_eV_per_atom_of_its_element": {"V 3d": 0.47, "Ga 4s": 0.007, "Ga 4p": 0.055}}, "ground_state": {"method": "r²SCAN", "program": "our DFT code", "energy_above_hull_meV_per_atom": 74, "magnetic_order": "ferrimagnetic"}, "notes_on_the_results": {"notes": ["Within 1.5 eV of the Fermi level the density of states, per eV and atom and averaged over about 0.1 eV, is highest (1.31) at +1.25 eV. Within 1.5 eV of the Fermi level it is lowest (0.28) at −0.05 eV.", "The remaining notes are on the crystal's structure and ground state.", "Another structure of this formula, one built by analogy with a form of Nb₅Ga₄, in space group P6_3/mcm, lies 31 meV per atom below the crystal.", "In its magnetic order, a distortion strains the crystal by up to 2.0% and shifts atoms by up to 0.07 Å, which is averaged out in the structure that is given."]}, "run_times": {"this_property": ["Our DFT code, r²SCAN single point with density of states (9 atoms, 12×12×12 k-mesh, 21×21×21 k-mesh for the density of states, spin-polarised): 2.2 min on 16 vCPUs (AMD EPYC)."]}}